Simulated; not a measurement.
{"formula": "Pd2Ag3Au2", "space_group": "C2/m", "property": "optical response and colour of a metal", "method": {"name": "r²SCAN", "program": "dft", "known_error": "In our tests on 21 metals, its reflectance near 633 nm missed the measured one by 4 percentage points in the median, but by 19 to 28 in copper, TiN and AuAl₂, and in an earlier test by 38 in VN."}, "notes": ["The spectrum is that of independent particles, without local fields or spin–orbit coupling. The free electrons' damping isn't calculated, but taken as 0.1 eV. The transitions between bands are smeared by 0.1 eV, and their lifetimes, which would smooth peaks and dips, are left out.", "A reflectance is a flat surface's at normal incidence, and the colour is that of its mirror reflection in daylight. They and ε are means over polarisations. The film is free-standing and has that mean ε, and the sunlight is AM1.5G. The sphere is far smaller than the wavelength, and a value for a range is a mean over photon energy.", "r²SCAN puts the filled d bands of Ag and Au too high, so any transitions from them begin too low, in a true metal by some tenths of an eV.", "The lowest plasmon is taken as the first energy at which ε₁ rises through zero with an ε₂ under 2, or under 5 if that zero is sharp."], "values": {"unscreened_plasma_energy_of_free_electrons_eV": 6.07, "least_unscreened_plasma_energy_over_polarisations_eV": 5.29, "polarisation_of_plasmon_and_onset": "in the direction in which the crystal conducts best", "lowest_plasmon_eV": null, "interband_onset_eV": null, "reflectance_percent": {"450 nm": 52, "550 nm": 56, "633 nm": 61, "650 nm": 62}, "permittivity_at_633_nm": {"ε1": -7.4, "ε2": 14}, "interband_ε2": {"0.5 eV": 64, "0.75 eV": 26, "1 eV": 15, "1.25 eV": 17, "1.5 eV": 17, "2 eV": 13, "3 eV": 9.5, "5 eV": 4.5}, "plasmonic_quality_−ε1/ε2_at_633_nm": 0.54, "colour_CIELAB": {"L*": 80, "a*": 2, "b*": 5, "C*": 5}, "sunlight_absorbed_by_an_opaque_piece_percent": 33, "daylight_through_a_10_nm_film_percent": 33, "width_of_hyperbolic_range_eV": 0.0, "absorption_of_a_small_sphere_in_water_um2_per_um3": {"400 to 700 nm": 23, "700 to 1350 nm": 5.5}, "mean_interband_ε2_from_800_to_2500_nm": 23}, "structure": {"cell": {"a": 9.015, "b": 4.074, "c": 6.389, "beta": 98.43}, "sites": [["Pd", "4i", 0.286, 0, 0.8596], ["Ag", "2a", 0, 0, 0], ["Ag", "4i", 0.1437, 0, 0.4283], ["Au", "4i", 0.4268, 0, 0.2814]], "relaxed_in": "r²SCAN", "starting_structure": "a calculated one from the Alexandria database"}, "ground_state": {"method": "r²SCAN", "program": "dft", "energy_above_hull_meV_per_atom": 3, "magnetic_order": "none"}, "notes_on_the_results": {"notes": ["The free electrons' plasma energy is 6.07 eV (6.9 at 39° from a, 5.9 at 30° from c and 5.3 along b). The plasmon is given for light polarised in the direction in which the crystal conducts best. That polarisation's ε₁ first rises through zero at 6.49 eV, but with an ε₂ of 3.2 that is too damped to count as a plasmon. With such a loss a zero counts only if its width is under a fifth of its energy, and this one's width is more than that energy. That polarisation has no plasmon up to 24 eV.", "For light polarised in the direction in which the crystal conducts best, the ε₂ of the transitions between bands is already over 1 at 0.3 eV, the lowest energy that is looked at, so no onset is given.", "The absorption of a small sphere of it in water has no strong, clear peak between 0.5 and 5 eV, but rises to 93 μm² per μm³ by 5 eV. The sphere's plasmon needs ε₁ near −3.5 and a small ε₂.", "From 6.21 eV to 6.71 eV, ε₁ is negative for one polarisation and positive for another. But to count as hyperbolic it has to be larger in size than ε₂ in both, and no such range is 0.05 eV wide. Within that stretch it comes nearest at 6.41 eV, where ε is −0.07 + 3.3i at 23° from c and 0.07 + 3.5i along b."]}, "run_times": {"this_property": ["r²SCAN single point with independent-particle optics (7 atoms, 576 k-points, 113 bands, k·p interpolation between the k-points): 3.2 min on 4 vCPUs (AMD EPYC)."]}}